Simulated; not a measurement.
{"formula": "Ti11Ir4Ga9", "space_group": "Cmmm", "property": "electric field gradients and quadrupole couplings", "method": {"name": "r²SCAN", "program": "dft", "known_error": "These runs use the DFT code's usual PAW data, as the ground state did."}, "notes": ["The gradients are for atoms at rest. Vzz is the tensor's principal value of largest size. A coupling is the size of eQVzz/h, for the isotope's tabulated quadrupole moment Q (Stone, IAEA, INDC(NDS)-0833, 2021). A site's number counts its element's sites in the structure's order.", "Spin–orbit coupling is left out, which can move the gradients at and beside Ir. In our tests it moved some heavy elements' by next to nothing, and Bi's in Bi₂Se₃ by over half.", "The gradients are those of the magnetic state, whose order, uneven filling of the orbitals or slight distortion can give a site a gradient or an asymmetry that the structure's symmetry forbids. Where it makes a site's atoms differ, the largest is given. An NQR line leaves out the hyperfine field of that order, which would split it.", "The remaining notes are on the crystal's structure and ground state.", "r²SCAN can give a metal moments that are too large, or that the real one lacks, and can choose the wrong order."], "caution": "Some of these results are doubtful; see the notes after them.", "values": {"sites": {"Ti1": {"Vzz_1e21_V_per_m2": -2.94, "asymmetry": 0.55, "isotope": "49Ti", "quadrupole_coupling_size_MHz": 17.6, "highest_NQR_line_MHz": 3.65}, "Ti2": {"Vzz_1e21_V_per_m2": 8.63, "asymmetry": 0.33, "isotope": "49Ti", "quadrupole_coupling_size_MHz": 51.5, "highest_NQR_line_MHz": 10.9}, "Ti3": {"Vzz_1e21_V_per_m2": 2.36, "asymmetry": 0.26, "isotope": "49Ti", "quadrupole_coupling_size_MHz": 14.1, "highest_NQR_line_MHz": 3.0}, "Ti4": {"Vzz_1e21_V_per_m2": 7.78, "asymmetry": 0.28, "isotope": "49Ti", "quadrupole_coupling_size_MHz": 46.5, "highest_NQR_line_MHz": 9.88}, "Ti5": {"Vzz_1e21_V_per_m2": 2.91, "asymmetry": 0.96, "isotope": "49Ti", "quadrupole_coupling_size_MHz": 17.4, "highest_NQR_line_MHz": 3.36}, "Ir": {"Vzz_1e21_V_per_m2": 16.2, "asymmetry": 0.24, "Vzz_axis": "along c", "isotope": "191Ir", "quadrupole_coupling_size_MHz": 320, "highest_NQR_line_MHz": 162}, "Ga1": {"Vzz_1e21_V_per_m2": 2.57, "asymmetry": 0.87, "isotope": "69Ga", "quadrupole_coupling_size_MHz": 10.6, "highest_NQR_line_MHz": 5.96}, "Ga2": {"Vzz_1e21_V_per_m2": 5.34, "asymmetry": 0.66, "isotope": "69Ga", "quadrupole_coupling_size_MHz": 22.1, "highest_NQR_line_MHz": 11.8}, "Ga3": {"Vzz_1e21_V_per_m2": -6.31, "asymmetry": 0.46, "isotope": "69Ga", "quadrupole_coupling_size_MHz": 26.1, "highest_NQR_line_MHz": 13.5}}}, "structure": {"cell": {"a": 12.924, "b": 19.892, "c": 2.951}, "sites": [["Ti", "2a", 0, 0, 0], ["Ti", "4g", 0.3038, 0, 0], ["Ti", "4i", 0, 0.1618, 0], ["Ti", "4i", 0, 0.3775, 0], ["Ti", "8p", 0.2258, 0.1823, 0], ["Ir", "8q", 0.1615, 0.3967, 0.5], ["Ga", "2c", 0.5, 0, 0.5], ["Ga", "8q", 0.1016, 0.2671, 0.5], ["Ga", "8q", 0.1378, 0.0754, 0.5]], "relaxed_in": "r²SCAN", "starting_structure": "a calculated one from the Alexandria database"}, "ground_state": {"method": "r²SCAN", "program": "dft", "energy_above_hull_meV_per_atom": 40, "magnetic_order": "antiferromagnetic", "kind_of_order_is_decided_in_this_method": false}, "notes_on_the_results": {"notes": ["By Löwdin's projections in the DFT code, Ir's d orbitals hold 7.97 electrons, and dxy + dx²−y² − (dxz + dyz)/2 − dz² is +0.10, with z along the axis of Vzz. These counts move charge from anions to cations, so they compare only between sites with like neighbours, and to about 0.03 electron. A positive imbalance makes Vzz more positive, but uneven p orbitals, which aren't counted, often outweigh it.", "The gradient at Ir is less sure than the known error says.", "At Ti1, Ti2, Ti3, Ti4, Ti5, Ga1, Ga2 and Ga3, a coarser mesh of k-points may change the gradient by up to a quarter, or by 0.04 × 10²¹ V/m² where it is small.", "Where the asymmetry is near 1, Vzz's sign and axis say little.", "The remaining notes are on the crystal's structure and ground state.", "The crystal's relaxation moved far from the starting structure.", "The magnetic order is undecided, since the lowest states are too close to rank with confidence."]}, "run_times": {"this_property": ["r²SCAN single point with electric field gradients (48 atoms, 144 k-points, spin-polarised): 6.3 min on 16 vCPUs (Intel Xeon).", "r²SCAN single point with electric field gradients on a coarser k-mesh as a check (48 atoms, 105 k-points, spin-polarised): 95 s on 16 vCPUs (Intel Xeon).", "r²SCAN single point (48 atoms, 120 k-points, spin-polarised): 9.5 min on 16 vCPUs (Intel Xeon).", "Together these used 4.7 vCPU-hours."]}}